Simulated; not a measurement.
{"formula": "BeCN2", "space_group": "I-4m2", "property": "lattice thermal conductivity", "of": {"temperature_K": 600}, "method": {"name": "the phonons' Boltzmann equation with three-phonon, four-phonon and isotope scattering, and wave-like tunnelling between branches, on forces from r²SCAN", "program": "The DFT code, phono3py 4.13 and FourPhonon 1.3, with our own scripts for the force constants", "known_error": "In our test of r²SCAN near 300 K on 44 crystals that are bonded in three dimensions, it lay typically 13% above single crystals' measured values and 50% above polycrystals', and one in ten was off by a factor of 2."}, "notes": ["The conductivity is a mean over directions, for the perfect lattice as it is at 0 K, whether or not that survives to this temperature.", "The force constants were fitted to the forces in 128 randomly displaced supercells, with Born charges found by perturbation theory with r²SCAN.", "The strongest bonds set the cubic forces' share, which says little of a loosely held atom.", "The carriers' medians are weighted by the heat that each mode carries, and that of the free path needn't be the product of the other two. These medians follow whichever modes still carry the heat, so more scattering can raise them.", "Branches are counted from the lowest at each wavevector.", "The phonons' mesh has 4,046 wavevectors, and a listed mode's share of the heat is that of all its equivalent wavevectors together. The modes nearest Γ also stand for the longer waves that the mesh misses, so their shares, and those of the lowest frequencies, depend on the mesh. The four-phonon rates are sampled at random, so the lifetime and share of a mode that is scattered mostly that way can be far off.", "Tunnelling between branches is in the conductivity, and is left out of the shares of the heat and of the medians.", "The grains' walls are taken to scatter every phonon. The values by axis within one grain include tunnelling.", "The crystal is taken as perfectly ordered, and any mixing of its elements on one kind of site, as in a solid solution, would usually lower the conductivity, and greatly if their masses differ widely.", "Wavevectors q are in the reciprocal axes of the conventional cell.", "The remaining notes are on the crystal's structure and ground state.", "The gap in r²SCAN is typically 20 to 30% too narrow, by our tests."], "caution": "The crystal's structure or ground state is in some doubt; see the notes after the results.", "structure": {"cell": {"a": 2.97, "c": 8.571}, "sites": [["Be", "2a", 0, 0, 0], ["C", "2c", 0, 0.5, 0.25], ["N", "4f", 0, 0.5, 0.1076]], "relaxed_in": "r²SCAN", "starting_structure": "a calculated one from the Alexandria database"}, "values": {"conductivity_W_per_m_K": 22, "conductivity_by_axis_W_per_m_K": {"a": 23, "b": 23, "c": 20}, "isotopically_pure_conductivity_W_per_m_K": 22, "conductivity_in_100_nm_grains_W_per_m_K": 18, "conductivity_by_axis_within_one_100_nm_grain_W_per_m_K": {"a": 19, "b": 19, "c": 16}, "frequency_below_which_heat_is_carried_in_100_nm_grains_cm-1": {"50%": 201, "90%": 371}, "percent_of_heat_by_the_lowest_three_branches_in_100_nm_grains": 86, "lattice_thermal_diffusivity_mm2_per_s": 6.5, "isochoric_heat_capacity_MJ_per_m3_K": 3.43, "heat_carriers": {"median_free_path_nm": 12, "median_speed_km_per_s": 5.9, "median_lifetime_ps": 2.2, "percent_of_heat_capacity_that_carries_half_the_heat": 5.8}, "frequency_below_which_heat_is_carried_cm-1": {"50%": 183, "90%": 358}, "percent_of_heat_by_frequency_cm-1": {"0 to 100": 26, "100 to 150": 14, "150 to 200": 16, "200 to 250": 16, "250 to 300": 10, "300 to 350": 7, "350 to 400": 5, "400 to 450": 2, "over 450": 4}, "percent_of_heat_by_branch": {"1": 35, "2": 30, "3": 22, "4": 5, "5": 4, "6": 0, "7 to 12": 2}, "modes_that_carry_the_most_heat": [{"branch": 3, "at": "q = (1/17, 0, 1/7)", "equivalent_wavevectors": 8, "frequency_cm-1": 88, "speed_km_per_s": 12, "lifetime_ps": 7.1, "percent_of_heat": 1.7}, {"branch": 3, "at": "q = (1/17, 0, 0)", "equivalent_wavevectors": 4, "frequency_cm-1": 66, "speed_km_per_s": 9.9, "lifetime_ps": 16, "percent_of_heat": 1.6}, {"branch": 3, "at": "q = (1/17, 1/17, 1/7)", "equivalent_wavevectors": 8, "frequency_cm-1": 94, "speed_km_per_s": 11, "lifetime_ps": 9.7, "percent_of_heat": 1.6}, {"branch": 2, "at": "q = (2/17, 0, 1/7)", "equivalent_wavevectors": 8, "frequency_cm-1": 80, "speed_km_per_s": 10, "lifetime_ps": 8.8, "percent_of_heat": 1.2}, {"branch": 3, "at": "q = (0, 0, 1/7)", "equivalent_wavevectors": 2, "frequency_cm-1": 81, "speed_km_per_s": 14, "lifetime_ps": 14, "percent_of_heat": 1.2}, {"branch": 3, "at": "q = (1/17, 1/17, 0)", "equivalent_wavevectors": 4, "frequency_cm-1": 75, "speed_km_per_s": 7.9, "lifetime_ps": 21, "percent_of_heat": 1.1}, {"branch": 1, "at": "q = (3/17, 2/17, 1/7)", "equivalent_wavevectors": 16, "frequency_cm-1": 95, "speed_km_per_s": 8.3, "lifetime_ps": 6.0, "percent_of_heat": 1.0}, {"branch": 2, "at": "q = (2/17, 1/17, 1/7)", "equivalent_wavevectors": 16, "frequency_cm-1": 86, "speed_km_per_s": 7.7, "lifetime_ps": 6.5, "percent_of_heat": 1.0}], "heat_capacity_weighted_anharmonic_linewidth_percent_of_frequency": 1.8, "cubic_forces_at_classical_thermal_displacements_percent_of_harmonic": 19, "four_phonon_percent_of_heat_carrying_phonons_scattering": 24, "tunnelling_percent_of_conductivity": 2}, "ground_state": {"method": "r²SCAN", "program": "dft", "energy_above_hull_meV_per_atom": 57, "magnetic_order": "none"}, "notes_on_the_results": {"notes": ["The conductivity would be 48% higher without four-phonon scattering, and 4% lower in the relaxation-time approximation.", "Our own correction for the longest sound waves, which phono3py's mesh samples poorly, gives 4% of the conductivity.", "By the fitted force constants, the lowest optical mode at Γ is 368 cm⁻¹, moving the atoms mostly perpendicular to c, with 94% of its kinetic energy on N; and the lowest mode of the waves that double the cell, at the zone-boundary point q = (0, 0, 1), is 77 cm⁻¹, moving the atoms mostly perpendicular to c, with 73% of its kinetic energy on N and 25% on Be. A mode can be low because its atoms are heavy, so these shares needn't show which atom is held most loosely.", "A separate calculation of its harmonic spectrum, by frozen waves, found no imaginary mode at its own wavevectors.", "The remaining notes are on the crystal's structure and ground state.", "The crystal lies 57 meV per atom above another structure of this formula, one from our own calculations in space group Cmc2_1."]}, "run_times": {"this_property": ["Drawing of randomly displaced supercells: 1 s on 4 vCPUs (AMD EPYC).", "r²SCAN single point, 132 runs: from 4 s (16 atoms, 12 k-points) to 13 s (28 atoms, 20 k-points) on 4 vCPUs, summing to 16 min.", "r²SCAN DFPT permittivity and Born charges with their ground state (4 atoms, 243 k-points, further k-points of its own for the field's response): 7 s on 4 vCPUs (AMD EPYC).", "phono3py and FourPhonon, phonon Boltzmann transport with three-phonon scattering and randomly sampled four-phonon processes, after a fit of force constants to given forces (4 atoms, 4,046 three-phonon q-points): 2.5 min on 16 vCPUs (AMD EPYC).", "Together these used 1.7 vCPU-hours."]}}